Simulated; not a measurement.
{"material": "amorphous Zr₆₅Si₁₉La₁₁Hf₅ oxide", "family": "amorphous high-κ oxides", "design": {"base": "Zr", "second": "La", "second_percent": 11, "third": "Hf", "third_percent": 5, "fourth": "Si", "fourth_percent": 19, "nitrogen": 0}, "nominal_atomic_percent": {"Hf": 1.7, "La": 3.74, "O": 66.04, "Si": 6.45, "Zr": 22.07}, "method": "One cell of this glass, which learned potentials quenched from the melt and DFT then relaxed. One cell's values scatter about the glass's. Springs kept the hot anions from pairing. So fast a quench leaves more disorder than a real glass has, and the composition may really crystallise or unmix. VASP then calculated the cells in r²SCAN+rVV10 at one k-point, without spin. A cell counts as relaxed if no force is over 0.15 eV/Å. A learned potential proposes how the ions follow a strain or a field, and directions in which it slides are pinned. That can leave one cell's modulus a fifth too high. The moduli are Voigt's averages, an upper bound. Neighbours are counted within 1.32 times the cation's usual distance to its three nearest anions, and their means are over the cations. The mean bond length averages each kind of bond's median. The formation energy is from the elements' crystals and molecules, whose runs had their own cutoff and k-meshes, with no correction. The electrons' responses are plain r²SCAN's. The spectrum is of independent electrons on a finer mesh, with the empty bands raised by HSE06's shift. Tauc's line is fitted where α is 30,000 to 200,000 per cm, and no gap is given where it ends well below the cells' lowest transitions. The index is at 633 nm, from ε∞ in a finite field, with that spectrum's dispersion.", "check_against_measurements": {"summary": "Against measurements on dense films and bulk glasses of oxides and oxynitrides, this method's mean error, and its root-mean-square error in a change, were: density 1% low and 5% (45 cases); Young's modulus 18% low and 21% (29 cases); index 1% high and 3% (34 cases); dielectric constant κ 3% low and 37% (76 cases); Tauc gap 13% low and 23% (31 cases, and 1 with no value). Over amorphous materials of all sorts, they were 1% high and 2% for 50 bond lengths, and 1% high and 13% for 53 coordination numbers. No formation energy or thermal conductivity was compared.", "properties": {"density": {"bar": "met", "least_change_taken_as_resolved": "12%"}, "Young's modulus": {"bar": "missed, with an error in a change of 21% (23% among films), against a bar of 11% and 64% for predicting no change", "least_change_taken_as_resolved": "26%"}, "refractive index": {"bar": "missed, with an error in a change of 4.1% among films, against a bar of 3.5% and 19% for predicting no change", "least_change_taken_as_resolved": "7%"}, "dielectric constant κ": {"bar": "missed, with an error in a change of 37% (45% among films), against a bar of 15% and 90% for predicting no change", "least_change_taken_as_resolved": "57%"}, "Tauc gap": {"bar": "missed, with an error in a change of 23%, against a bar of 9% and 39% for predicting no change", "least_change_taken_as_resolved": "26%"}, "mean bond length": {"bar": "missed, with an error in a change of 2.7% among films, against a bar of 2% and 22% for predicting no change", "least_change_taken_as_resolved": "4%"}, "mean coordination number": {"bar": "missed, with an error in a change of 13% (15% among films), against a bar of 10% and 69% for predicting no change", "least_change_taken_as_resolved": "17%"}}}, "known_limit": "In the comparison with measurements, five of nine films with much La or Zr had a calculated κ of 1.6 to 1.8 times the measured one, though two of LaLuO₃ had a third too little. So a rise in κ that comes from adding either may not be real.", "atoms_in_the_cell": {"Hf": 1, "La": 4, "O": 66, "Si": 7, "Zr": 22}, "density_g_per_cm3": 4.971, "youngs_modulus_gpa": 113.615, "mean_coordination": 5.882, "mean_bond_length_angstrom": 2.106, "formation_energy_ev_per_atom": -3.537, "bulk_modulus_gpa": 102.876, "shear_modulus_gpa": 43.169, "failures": [], "structure_from_the_learned_potential": {"cubic_cell_side_angstrom": 11.028, "positions_angstrom": {"Hf": [[10.997, 6.639, 1.175]], "La": [[9.418, 7.996, 5.736], [4.003, 4.782, 5.182], [10.566, 3.447, 5.14], [10.503, 9.549, 8.951]], "O": [[3.829, 3.32, 3.179], [5.765, 5.889, 0.815], [6.912, 8.277, 10.397], [3.118, 8.626, 3.798], [3.694, 2.145, 5.788], [4.64, 0.598, 4.003], [10.159, 0.346, 10.536], [1.128, 2.721, 3.388], [1.723, 9.0, 7.699], [6.436, 1.198, 7.413], [8.61, 5.731, 4.516], [10.503, 11.015, 2.075], [5.637, 4.423, 7.005], [3.323, 3.158, 0.277], [6.137, 3.722, 4.405], [7.946, 9.831, 1.415], [3.716, 4.411, 8.679], [1.788, 4.142, 6.206], [10.763, 7.098, 10.304], [5.387, 6.69, 5.503], [2.312, 6.645, 6.062], [8.119, 5.677, 7.423], [0.663, 9.019, 5.107], [5.793, 3.41, 1.376], [9.558, 2.478, 2.029], [4.427, 1.138, 1.649], [1.606, 0.662, 5.236], [1.834, 2.721, 8.847], [5.072, 1.478, 10.056], [1.247, 7.582, 2.272], [8.434, 3.096, 6.007], [5.74, 9.308, 3.08], [8.04, 2.531, 10.937], [9.288, 7.064, 2.16], [6.552, 8.294, 7.342], [3.586, 8.209, 1.384], [10.662, 4.017, 9.5], [8.034, 4.745, 2.086], [0.999, 0.385, 8.513], [5.31, 9.733, 0.517], [2.874, 0.47, 10.806], [9.869, 1.118, 4.807], [9.309, 7.736, 8.198], [7.302, 0.99, 2.577], [5.565, 6.221, 9.096], [8.392, 5.719, 10.075], [11.013, 2.23, 7.045], [3.356, 5.867, 10.968], [9.396, 10.201, 6.897], [0.966, 4.942, 0.672], [7.218, 8.506, 4.963], [10.533, 5.034, 2.846], [7.007, 0.242, 5.203], [10.769, 5.798, 6.597], [3.962, 8.582, 9.368], [6.289, 3.781, 9.456], [8.847, 1.576, 8.438], [4.655, 9.342, 5.926], [0.742, 2.119, 0.208], [2.081, 0.011, 2.594], [7.402, 10.993, 10.344], [1.261, 9.561, 10.546], [9.387, 9.542, 4.004], [1.353, 5.762, 8.467], [3.531, 0.245, 7.572], [3.389, 6.021, 2.936]], "Si": [[2.808, 7.519, 2.651], [5.266, 4.694, 8.561], [6.89, 9.707, 0.176], [5.886, 8.181, 5.857], [9.0, 5.676, 2.938], [3.964, 1.633, 0.147], [1.338, 5.582, 6.849]], "Zr": [[7.326, 4.676, 5.846], [2.02, 1.724, 7.105], [5.05, 0.472, 6.131], [7.296, 4.505, 0.261], [0.014, 10.729, 4.048], [2.079, 4.402, 9.89], [6.915, 1.733, 9.337], [4.183, 4.726, 1.444], [8.575, 0.918, 6.458], [7.494, 10.073, 3.561], [5.823, 2.295, 3.016], [10.112, 5.821, 8.825], [0.215, 3.321, 1.736], [2.431, 8.656, 5.873], [2.75, 10.097, 9.113], [4.22, 10.078, 2.283], [0.967, 0.106, 0.683], [8.78, 0.895, 1.046], [2.795, 1.593, 3.821], [7.375, 7.163, 8.694], [10.769, 2.003, 9.156], [4.728, 7.487, 10.776]]}}, "structure_relaxed_by_dft": {"cubic_cell_side_angstrom": 11.008, "positions_angstrom": {"Hf": [[10.968, 6.635, 1.165]], "La": [[9.443, 7.985, 5.736], [3.99, 4.758, 5.184], [10.548, 3.478, 5.124], [10.457, 9.536, 8.948]], "O": [[3.819, 3.315, 3.179], [5.738, 5.881, 0.819], [6.908, 8.264, 10.381], [3.112, 8.623, 3.808], [3.684, 2.128, 5.792], [4.622, 0.585, 3.991], [10.146, 0.371, 10.513], [1.122, 2.728, 3.401], [1.661, 8.944, 7.73], [6.414, 1.182, 7.394], [8.626, 5.737, 4.526], [10.466, 0.021, 2.071], [5.63, 4.386, 7.002], [3.319, 3.147, 0.269], [6.129, 3.696, 4.418], [7.934, 9.82, 1.406], [3.682, 4.408, 8.64], [1.775, 4.172, 6.169], [10.738, 7.085, 10.275], [5.489, 6.607, 5.481], [2.368, 6.675, 6.078], [8.137, 5.628, 7.45], [0.683, 9.014, 5.117], [5.774, 3.396, 1.38], [9.544, 2.511, 1.994], [4.422, 1.139, 1.643], [1.598, 0.645, 5.229], [1.821, 2.722, 8.808], [5.038, 1.452, 9.999], [1.219, 7.572, 2.297], [8.423, 3.108, 5.989], [5.741, 9.284, 3.063], [8.018, 2.541, 10.907], [9.249, 7.072, 2.141], [6.574, 8.263, 7.318], [3.569, 8.185, 1.396], [10.647, 4.013, 9.512], [7.988, 4.744, 2.119], [1.012, 0.382, 8.523], [5.286, 9.72, 0.51], [2.862, 0.451, 10.793], [9.843, 1.127, 4.777], [9.282, 7.724, 8.188], [7.303, 0.995, 2.571], [5.545, 6.208, 9.067], [8.383, 5.704, 10.081], [10.983, 2.205, 7.023], [3.343, 5.855, 10.949], [9.389, 10.2, 6.875], [0.985, 4.951, 0.677], [7.244, 8.479, 4.929], [10.506, 5.041, 2.819], [6.996, 0.25, 5.166], [10.764, 5.835, 6.553], [3.963, 8.546, 9.329], [6.248, 3.777, 9.467], [8.821, 1.591, 8.416], [4.694, 9.281, 5.885], [0.774, 2.129, 0.207], [2.066, 0.024, 2.588], [7.383, 10.981, 10.316], [1.244, 9.524, 10.551], [9.401, 9.505, 3.972], [1.336, 5.756, 8.449], [3.481, 0.125, 7.484], [3.36, 6.005, 2.952]], "Si": [[2.785, 7.509, 2.671], [5.236, 4.677, 8.55], [6.871, 9.697, 0.171], [5.922, 8.128, 5.826], [8.973, 5.689, 2.935], [3.956, 1.62, 0.137], [1.355, 5.617, 6.824]], "Zr": [[7.303, 4.697, 5.839], [2.006, 1.683, 7.095], [5.053, 0.446, 6.107], [7.282, 4.497, 0.281], [0.016, 10.714, 4.039], [2.058, 4.394, 9.869], [6.897, 1.742, 9.31], [4.163, 4.71, 1.453], [8.557, 0.945, 6.43], [7.503, 10.036, 3.539], [5.821, 2.278, 3.023], [10.088, 5.809, 8.79], [0.24, 3.329, 1.727], [2.448, 8.706, 5.908], [2.727, 10.048, 9.118], [4.208, 10.054, 2.286], [0.958, 0.113, 0.686], [8.757, 0.917, 1.047], [2.781, 1.595, 3.822], [7.358, 7.141, 8.7], [10.743, 2.007, 9.136], [4.701, 7.458, 10.766]]}}, "run_times": ["melt and quench on the learned potential PET-MAD-S 1.6 (with VASP's single points, to correct its pressure), 6 runs (98 to 100 atoms): 6,020 to 6,456 s each on 4 vCPUs (AMD EPYC).", "r²SCAN+rVV10 relaxation in VASP, 6 runs (98 to 100 atoms): 497 to 1,499 s each on 16 vCPUs (AMD EPYC, Intel Xeon).", "r²SCAN response to a field in VASP, 4 runs (100 atoms): 2,902 to 3,713 s each on 16 vCPUs (AMD EPYC).", "r²SCAN+rVV10 force constants in VASP, 4 runs (100 atoms): 697 to 1,262 s each on 16 vCPUs (AMD EPYC, Intel Xeon).", "r²SCAN+rVV10 elastic constants in VASP, 6 runs (98 to 100 atoms): 1,297 to 2,314 s each on 16 vCPUs (AMD EPYC).", "HSE06 levels in VASP, 4 runs (100 atoms): 251 to 377 s each on 16 vCPUs (AMD EPYC, Intel Xeon).", "r²SCAN optical spectrum in VASP, 4 runs (100 atoms): 913 to 1,316 s each on 16 vCPUs (AMD EPYC)."]}